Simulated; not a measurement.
{"fragment": "RuH(PF2)(PF3)", "formula": "RuP2HF5", "face": "Ru(0001)", "about": "Part of a network of reactions for the thermal atomic layer deposition of Ru on itself. The slab was cut from the crystal at rev-vdW-DF2's lattice (a = 2.711, c = 4.276 Å), and is 6.4 Å thick, with its lowest 50% of atoms held. In rev-vdW-DF2's tests of this slab with Cl, CO and an adatom, a finer k-mesh than the energies' moved an energy of adsorption by up to 0.01 eV (0.5%), a wider cell (where the site was the same) by 0.01 eV (0.6%), and more held layers by 0.07 eV (3.3%), where the percentages are of those energies' mean size.", "method": "Plane-wave PAW DFT. rev-vdW-DF2 made the structures and vibrations, from starts that learned potentials proposed, and r²SCAN+rVV10, optB88-vdW and RPBE are single points on those structures. optB88-vdW is close kin to rev-vdW-DF2, so their agreement shows little, and RPBE has no dispersion, so it binds large fragments too weakly. A star marks what is adsorbed. Each fragment is alone in its cell on a clean face, where a film that grows is crowded and rough. Energies are electronic, with no zero-point energy unless they say so. The slab is Ru64, with its lowest 32 atoms held, in a cell of 1.02 nm² by 25 Å, with a dipole correction. Its k-mesh is 2×2 shifted for structures and 3×3 shifted for energies, which are extrapolated from a Gaussian smearing of 0.2 eV. Each energy had a search for lower electronic states. rev-vdW-DF2's also tested for a magnet, and the other methods have spin only where it found one. Free molecules and solids were relaxed in rev-vdW-DF2 too, in cells and meshes of their own, and each method has one cutoff for them and the slab. Atoms count as bonded within 1.22 times the sum of their covalent radii plus 0.1 Å, and hollows of different stacking aren't told apart. Wavenumbers are with the slab held still, so by the reduced mass the stretch of a bond to one of its atoms is too low, by up to about half where that atom is much the lighter.", "search": "The learned potential PET-MAD relaxed 112 starts, which were made by docking it at random sites. It then tried 96 changes to the lowest. Another learned potential relaxed 144 more starts. DFT relaxed 5 of the proposed structures.", "known_errors": ["Against 9 binding energies of H, O and small molecules on Ru, Rh and Ir, derived from measurements, the mean absolute error was 0.33 eV (29% of the mean size) in rev-vdW-DF2, 0.49 (43%) in r²SCAN+rVV10, 0.33 (29%) in optB88-vdW and 0.29 (25%) in RPBE. In rev-vdW-DF2, all of them were too strong. RPBE's error is mostly that of NH₃ and two alkanes, which it binds too weakly or not at all. In rev-vdW-DF2, 7 differences between them of over 0.2 eV (0.61 on average) were 25% off, and 100% had the right sign. So rev-vdW-DF2 missed our pass mark (0.2 eV and 25%, with differences under 50% off and 85% right in sign). Trends between faces are barely tested. No measured case had a halogen, a precursor or a large ligand, or was on Mo or a compound.", "In all 26 whole reactions that were checked against tabulated enthalpies (of metal halides, carbonyls and RuO₄), all four methods put the way from the gaseous precursor to the film too far uphill, by a mean 1.6 to 1.9 eV a molecule (47% to 57% of the mean size). Their spread doesn't show this error, and how it's shared among the steps is unknown.", "A random 75 early fragments were searched again, about three times as hard and from another seed. In rev-vdW-DF2 that found a state over 0.1 eV lower (3% of a mean formation energy) in 6 of them, by at most 0.8 eV. The larger ones among them had had about 50 to 65 starts on PET-MAD, where later ones have 112."], "first_starts_that_became_something_else_on_PET-MAD": {"Ru(PF2)(PF3)* + H*": 28, "RuH(PF2)2* + F*": 16, "RuH(PF2)2F*": 9, "Ru(PF2)2F* + H*": 5, "others": 7}, "formation_energy_eV": {"reaction": "Ru(solid) + 5 HF(g) + 2 PH3(g) → RuH(PF2)(PF3)* + 5 H2(g)", "rev-vdW-DF2": -5.05, "r²SCAN+rVV10": -5.78, "optB88-vdW": -5.28, "RPBE": -3.37, "range": "2.41 eV, 49% of their mean size (0.73 eV without RPBE)", "signs": "agree"}, "in_rev-vdW-DF2": {"bonded": "Ru to 3 Ru; P to 2 Ru; H to 1 Ru", "bonds_to_the_slab_Å": {"Ru1–Ru(s)": [2.4, 2.64, 2.77], "P7–Ru(s)": [2.29, 2.97], "H9–Ru(s)": [1.78]}, "own_bonds_Å": {"Ru1–P3": 2.21, "F2–P3": 1.58, "P3–F4": 1.58, "P3–F5": 1.58, "Ru1–P7": 2.29, "F6–P7": 1.61, "P7–F8": 1.61, "Ru1–H9": 1.84}, "bader_charge_e": -0.34, "bader_charges_e": {"Ru1": 0.06, "F2": -0.8, "P3": 2.38, "F4": -0.8, "F5": -0.79, "F6": -0.8, "P7": 1.44, "F8": -0.8, "H9": -0.24}, "work_function_eV": {"clean": 5.3, "with_it": 5.65}, "d_band_centre_of_the_bonded_atoms_when_clean_eV": -1.46, "largest_move_of_a_slab_atom_Å": 0.12, "wavenumbers_cm-1": "29 30 30 55 67 85 139 149 165 180 189 201 235 269 343 351 380 382 409 486 727 740 811 826 833 1024 1365", "poses_and_their_eV_above_it_on_the_structures_mesh": [["Ru to 3 Ru; P to 2 Ru; H to 1 Ru", 0.0], ["Ru to 3 Ru; P to 1 Ru; H to 1 Ru", 0.01], ["Ru to 3 Ru; P to 3 Ru; H to 2 Ru", 0.12], ["Ru to 4 Ru; P to 1 Ru; H to 1 Ru", 0.16]], "structure_Å": "Ru1 0.00 0.00 2.02; F2 2.40 1.42 3.72; P3 1.55 0.09 3.58; F4 2.75 -0.92 3.55; F5 1.16 -0.08 5.10; F6 -1.64 -2.60 3.07; P7 -0.34 -2.25 2.18; F8 0.69 -3.04 3.14; H9 -0.21 1.81 1.79; Ru(s) -1.77 -0.76 0.04; Ru(s) 1.12 -0.78 0.04; Ru(s) -0.35 1.69 0.03; Ru(s) -0.35 -3.11 0.05"}, "run_times": ["a search for a fragment's poses with the learned potential PET-MAD (73 atoms): 841 s on 16 vCPUs (Intel Xeon).", "relaxations with a learned potential, and not DFT (73 atoms): 30 s on one shared H100.", "rev-vdW-DF2 relaxation of a slab, 6 runs (64 to 73 atoms): 29 to 694 s each on 16 vCPUs (AMD EPYC, Intel Xeon).", "rev-vdW-DF2 single point on a slab, with a search for lower electronic states, 3 runs (64 to 73 atoms): 18 to 375 s each on 16 vCPUs (AMD EPYC, Intel Xeon).", "r²SCAN+rVV10 single point on a slab, with a search for lower electronic states, 2 runs (64 to 73 atoms): 115 to 149 s each on 16 vCPUs (AMD EPYC).", "optB88-vdW single point on a slab, with a search for lower electronic states, 2 runs (64 to 73 atoms): 35 to 51 s each on 16 vCPUs (AMD EPYC).", "RPBE single point on a slab, with a search for lower electronic states, 2 runs (64 to 73 atoms): 31 to 55 s each on 16 vCPUs (AMD EPYC).", "rev-vdW-DF2 force constants of an adsorbate by finite differences in the DFT code, 2 runs (73 atoms): 704 to 1,319 s each on 16 vCPUs (Intel Xeon)."]}